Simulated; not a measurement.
{"material": "amorphous Ge₀.₉Zr₀.₁O₂ on monolayer WSe₂", "family": "amorphous insulators on monolayer channels", "design": {"channel": "WSe2", "host": "Ge", "guest": "Zr", "share": 0.1, "nitrogen": 0}, "what": "one periodic stack of amorphous Ge₀.₉Zr₀.₁O₂ and monolayer WSe₂, with two interfaces", "formula": "W12Zr4Ge40H8O92Se24", "method": "A stack is periodic, with one perfect trigonal prismatic sheet of 12 formula units between the two faces of a film of the insulator. The film was melted and quenched alone by the learned potential PET-MAD, with every mass set to 25 u, and four hydrogens on each face, which extra anions balance (two H₂O in an oxide). Restraints kept it within 21 Å, the anions apart, and each hydrogen on an anion near its face. That potential, with D3's dispersion, laid the sheet on the film and set the stack's height. Then r²SCAN+rVV10 relaxed its atoms for up to about eight steps at Γ, and r²SCAN at one other k-point lined up the sheet and the film's middle by the potentials at their atoms. The insulator's edges are medians over 6 cells of the glass alone, which PET-MAD quenched and r²SCAN relaxed. They are from PBE0 with 1/ε∞ of exact exchange, in one snapshot of PET-MAD's zero-point and 300 K vibrations. The sheet is cut from the 2H crystal, as r²SCAN+rVV10 relaxes that. Its edges are the free sheet's in HSE06, each moved as spin–orbit coupling moves r²SCAN's. The code is our DFT code, but for the crystal, the spin–orbit shifts and the glass's ε∞, which are VASP's.", "check_against_measurements": {"summary": "This method failed its check, against 20 barriers for holes by photoemission on MoS₂ and WS₂ of one or more layers. A change of insulator was 1.31 eV off (root mean square), where 0.5 was allowed and predicting no change gives 1.28. The values were 1.0 eV off, and the worst, one each of TiO₂ and ZnO, 2.5 eV. Three changes of channel on silica were 0.95 eV off, against 0.57. Six conduction edges by internal photoemission were from 0.4 eV too low to 1.4 eV too high. These figures are from before hydrogen was tethered to the anions in the melt. The channel's gap, which the barrier for electrons subtracts, is unchecked, as are the density, the permittivity and the bonds.", "properties": {}}, "caveats": ["The barriers rest on the dipoles of the film's faces, which the potential and the assumed amount of hydrogen set, and the standard errors leave that out. The potential feels no long-range field, and nothing keeps a film unpolarised. So a stack's barriers are for the film's middle, between faces whose own can differ by 2 eV. An insulator that is grown on a sheet may meet it quite differently, and its screening of the sheet's gap isn't included.", "A stack has a gap if r²SCAN gives it over 0.3 eV at its one k-point. The others are averaged in, and the mean is unsound if they are the majority.", "By our own rule, a cell is partly crystallised if its cations' strongest Bragg peak is over half a perfect crystal's. Glassy ones have 0.15 to 0.4 of it, and some lie between.", "The hybrid's gaps of these glasses can miss those of real films by about 2 eV either way. Silica's is 9.9 eV against a measured 8.9 (Afanas'ev and Stesmans, 2000).", "The quick quench leaves defects in some films, such as molecules of water, or silicon with under four anions."], "this_stack": {"electron_barrier_ev": -0.217, "hole_barrier_ev": 4.975, "r2scan_gap_at_one_k_point_ev": 1.187}, "mean_of_all_stacks": {"electron_barrier_ev": 0.016, "hole_barrier_ev": 4.746, "percent_with_a_gap": 100.0}, "partly_crystallised": false, "strongest_bragg_peak_of_the_cations": 0.183, "closest_pair_across_without_hydrogen": {"atoms": "Se–O", "angstrom": 2.96}, "hydrogens_on_no_anion": 0, "quench_ps": 15.0, "structure_from_learned_potential": {"lattice_angstrom": [[11.424, 0.0, 0.0], [-5.712, 9.894, 0.0], [0.0, 0.0, 28.274]], "sites_fractional": [["W", 0.1632, 0.6563, 0.0614], ["Se", 0.8302, 0.3235, 0.0026], ["Se", 0.831, 0.3242, 0.1205], ["W", 0.3313, 0.9905, 0.0622], ["Se", 0.9971, 0.6572, 0.0026], ["Se", 0.9968, 0.6566, 0.1204], ["W", 0.1644, 0.1571, 0.0617], ["Se", 0.8315, 0.8236, 0.0026], ["Se", 0.83, 0.8235, 0.1201], ["W", 0.3286, 0.4895, 0.0611], ["Se", 0.9979, 0.1568, 0.0025], ["Se", 0.9962, 0.1566, 0.1195], ["W", 0.4968, 0.8241, 0.0611], ["Se", 0.1634, 0.4903, 0.0021], ["Se", 0.1631, 0.4901, 0.1202], ["W", 0.498, 0.3239, 0.0618], ["Se", 0.165, 0.9903, 0.0039], ["Se", 0.1636, 0.9904, 0.1208], ["W", 0.6645, 0.6571, 0.0613], ["Se", 0.3307, 0.3232, 0.0032], ["Se", 0.3307, 0.3245, 0.1203], ["W", 0.8301, 0.9896, 0.0612], ["Se", 0.4968, 0.6564, 0.0028], ["Se", 0.4958, 0.6564, 0.1188], ["W", 0.6646, 0.157, 0.0619], ["Se", 0.3302, 0.8243, 0.0027], ["Se", 0.3304, 0.8228, 0.1204], ["W", 0.8305, 0.4903, 0.0615], ["Se", 0.4981, 0.1568, 0.0035], ["Se", 0.4983, 0.1577, 0.1208], ["W", 0.9972, 0.8235, 0.0618], ["Se", 0.6637, 0.49, 0.0025], ["Se", 0.6644, 0.4914, 0.1203], ["W", 0.9971, 0.3243, 0.0612], ["Se", 0.6641, 0.9907, 0.0025], ["Se", 0.6638, 0.9891, 0.1203], ["O", 0.8653, 0.9315, 0.5261], ["O", 0.4232, 0.8857, 0.7839], ["O", 0.343, 0.159, 0.9172], ["O", 0.9464, 0.1434, 0.8343], ["O", 0.3805, 0.4053, 0.8891], ["O", 0.6933, 0.2722, 0.4493], ["O", 0.8705, 0.0938, 0.4462], ["Ge", 0.1063, 0.3106, 0.5615], ["Ge", 0.0543, 0.3909, 0.3685], ["O", 0.6152, 0.7352, 0.3001], ["Ge", 0.7374, 0.7525, 0.2574], ["O", 0.4668, 0.9878, 0.5507], ["Ge", 0.9784, 0.6128, 0.8228], ["O", 0.5671, 0.2675, 0.6843], ["Ge", 0.639, 0.3669, 0.4908], ["O", 0.0631, 0.952, 0.9004], ["O", 0.6207, 0.88, 0.4731], ["O", 0.3896, 0.7566, 0.4206], ["O", 0.7317, 0.0048, 0.6288], ["O", 0.9755, 0.9171, 0.808], ["Ge", 0.6661, 0.8333, 0.3512], ["O", 0.6717, 0.2131, 0.5983], ["Ge", 0.1541, 0.8689, 0.6983], ["O", 0.8387, 0.2654, 0.6689], ["O", 0.8889, 0.6104, 0.7713], ["O", 0.1271, 0.9747, 0.3903], ["Ge", 0.786, 0.238, 0.3045], ["O", 0.8708, 0.9148, 0.2496], ["Ge", 0.3924, 0.1431, 0.663], ["O", 0.8181, 0.5212, 0.4646], ["O", 0.5017, 0.2171, 0.5129], ["O", 0.913, 0.4402, 0.836], ["Ge", 0.1168, 0.1124, 0.6963], ["Ge", 0.5194, 0.1527, 0.5655], ["O", 0.9603, 0.5376, 0.5878], ["O", 0.6755, 0.9172, 0.8091], ["O", 0.6854, 0.4526, 0.3644], ["O", 0.2126, 0.1617, 0.8352], ["Ge", 0.6226, 0.4496, 0.6741], ["Zr", 0.6966, 0.5838, 0.4174], ["O", 0.3833, 0.7419, 0.5303], ["O", 0.2333, 0.9923, 0.2943], ["O", 0.0212, 0.1706, 0.667], ["O", 0.1845, 0.4752, 0.5387], ["O", 0.4513, 0.0432, 0.4086], ["O", 0.0138, 0.8308, 0.4735], ["O", 0.2893, 0.9544, 0.8511], ["Ge", 0.456, 0.7644, 0.7571], ["Ge", 0.6323, 0.7593, 0.8379], ["O", 0.4326, 0.5765, 0.4784], ["O", 0.2235, 0.3002, 0.5989], ["Ge", 0.7893, 0.0873, 0.8071], ["O", 0.0846, 0.2155, 0.51], ["Ge", 0.3576, 0.5805, 0.5324], ["O", 0.838, 0.939, 0.3489], ["O", 0.4866, 0.6705, 0.7975], ["O", 0.4952, 0.4084, 0.6341], ["O", 0.878, 0.722, 0.5645], ["O", 0.0552, 0.9429, 0.684], ["O", 0.5531, 0.3974, 0.4444], ["O", 0.686, 0.4379, 0.5486], ["Ge", 0.0382, 0.8129, 0.4133], ["O", 0.8804, 0.7018, 0.3845], ["O", 0.7067, 0.1704, 0.83], ["Ge", 0.4433, 0.9024, 0.385], ["O", 0.3335, 0.475, 0.6819], ["Ge", 0.5869, 0.9229, 0.6646], ["Zr", 0.5455, 0.2398, 0.3878], ["Ge", 0.7151, 0.5524, 0.781], ["O", 0.9488, 0.2614, 0.3299], ["Ge", 0.8727, 0.7879, 0.5092], ["O", 0.2072, 0.7857, 0.5888], ["O", 0.937, 0.6903, 0.8684], ["Ge", 0.226, 0.051, 0.8761], ["Ge", 0.1723, 0.6897, 0.3537], ["O", 0.0763, 0.4021, 0.7274], ["O", 0.6522, 0.4075, 0.8188], ["Zr", 0.9295, 0.0695, 0.2953], ["Ge", 0.7849, 0.1495, 0.5918], ["O", 0.7515, 0.0989, 0.5325], ["O", 0.3979, 0.154, 0.6026], ["O", 0.9626, 0.3675, 0.4795], ["Ge", 0.9226, 0.8365, 0.8642], ["O", 0.5695, 0.0492, 0.6952], ["O", 0.7724, 0.5359, 0.6437], ["O", 0.3748, 0.2104, 0.3604], ["O", 0.8232, 0.1373, 0.7457], ["Ge", 0.2171, 0.5265, 0.696], ["O", 0.7197, 0.6811, 0.8134], ["Ge", 0.8183, 0.5563, 0.5829], ["Ge", 0.0984, 0.6447, 0.6224], ["O", 0.6346, 0.6936, 0.2066], ["Ge", 0.0106, 0.2482, 0.4618], ["Ge", 0.0546, 0.0929, 0.8087], ["O", 0.44, 0.5676, 0.5824], ["Ge", 0.7776, 0.9946, 0.495], ["O", 0.5995, 0.9364, 0.3623], ["Ge", 0.8637, 0.4051, 0.4433], ["O", 0.7906, 0.6398, 0.2722], ["O", 0.1115, 0.323, 0.4121], ["O", 0.752, 0.332, 0.7487], ["O", 0.294, 0.6714, 0.7296], ["O", 0.1523, 0.6826, 0.8176], ["O", 0.0676, 0.2082, 0.2344], ["Ge", 0.3752, 0.8346, 0.5775], ["O", 0.446, 0.8182, 0.6303], ["Ge", 0.5106, 0.7289, 0.447], ["O", 0.129, 0.7254, 0.41], ["O", 0.3261, 0.8316, 0.3378], ["Ge", 0.7535, 0.3331, 0.8113], ["O", 0.1683, 0.545, 0.6389], ["O", 0.1761, 0.8889, 0.759], ["O", 0.9319, 0.4398, 0.386], ["O", 0.6541, 0.1986, 0.3433], ["Ge", 0.9559, 0.2439, 0.7058], ["Ge", 0.6931, 0.2152, 0.7034], ["O", 0.5801, 0.8208, 0.7114], ["O", 0.0833, 0.1584, 0.7517], ["O", 0.7792, 0.1082, 0.2714], ["O", 0.1897, 0.5436, 0.3505], ["Ge", 0.2638, 0.8519, 0.8019], ["O", 0.1189, 0.1445, 0.3187], ["O", 0.0705, 0.7054, 0.6762], ["Ge", 0.3635, 0.4394, 0.6246], ["O", 0.6238, 0.52, 0.728], ["O", 0.9574, 0.2696, 0.5906], ["O", 0.8306, 0.3963, 0.2825], ["O", 0.2934, 0.2026, 0.6891], ["O", 0.7262, 0.6884, 0.4773], ["Zr", 0.8487, 0.5543, 0.3187], ["O", 0.318, 0.9706, 0.675], ["O", 0.6009, 0.7023, 0.3978], ["O", 0.779, 0.8376, 0.8826], ["Ge", 0.2165, 0.0806, 0.3418], ["O", 0.5223, 0.6903, 0.8878], ["O", 0.048, 0.6683, 0.3148], ["H", 0.2733, 0.9384, 0.3037], ["H", 0.5435, 0.6642, 0.2166], ["H", 0.1535, 0.2141, 0.2407], ["H", 0.0445, 0.184, 0.2015], ["H", 0.3423, 0.3786, 0.8579], ["H", 0.3716, 0.2531, 0.9084], ["H", 0.4323, 0.5039, 0.8885], ["H", 0.5833, 0.7204, 0.9145]]}, "structure_after_r2scan": {"lattice_angstrom": [[11.424, 0.0, 0.0], [-5.712, 9.894, 0.0], [0.0, 0.0, 28.274]], "sites_fractional": [["W", 0.1719, 0.6546, 0.0597], ["Se", 0.8381, 0.3213, 0.0005], ["Se", 0.8387, 0.3216, 0.1189], ["W", 0.339, 0.9883, 0.0602], ["Se", 0.0051, 0.6548, 0.0006], ["Se", 0.005, 0.6546, 0.1188], ["W", 0.173, 0.1546, 0.0598], ["Se", 0.8393, 0.8209, 0.0004], ["Se", 0.8387, 0.8212, 0.1189], ["W", 0.3364, 0.487, 0.0598], ["Se", 0.0056, 0.1544, 0.0007], ["Se", 0.0044, 0.1541, 0.1178], ["W", 0.505, 0.8227, 0.0594], ["Se", 0.1714, 0.4882, 0.0003], ["Se", 0.1709, 0.4879, 0.119], ["W", 0.5057, 0.322, 0.0601], ["Se", 0.1731, 0.988, 0.0012], ["Se", 0.172, 0.9879, 0.1192], ["W", 0.6731, 0.6547, 0.0597], ["Se", 0.3389, 0.322, 0.0013], ["Se", 0.3384, 0.3217, 0.1192], ["W", 0.8374, 0.9865, 0.0594], ["Se", 0.5049, 0.654, 0.0013], ["Se", 0.5042, 0.6549, 0.1175], ["W", 0.6725, 0.1544, 0.0599], ["Se", 0.338, 0.822, 0.0005], ["Se", 0.3386, 0.8211, 0.1189], ["W", 0.838, 0.4878, 0.0597], ["Se", 0.5061, 0.155, 0.0012], ["Se", 0.5062, 0.1551, 0.1191], ["W", 0.0055, 0.8217, 0.0598], ["Se", 0.6715, 0.4876, 0.0005], ["Se", 0.6725, 0.4888, 0.1191], ["W", 0.0051, 0.3223, 0.0595], ["Se", 0.6719, 0.9882, 0.0002], ["Se", 0.6718, 0.9872, 0.1189], ["O", 0.8696, 0.9343, 0.5296], ["O", 0.411, 0.8828, 0.7821], ["O", 0.3436, 0.1723, 0.9111], ["O", 0.9413, 0.1482, 0.8281], ["O", 0.3689, 0.4115, 0.8843], ["O", 0.6938, 0.2728, 0.4518], ["O", 0.8663, 0.0897, 0.4486], ["Ge", 0.1092, 0.3073, 0.5611], ["Ge", 0.0558, 0.3932, 0.3699], ["O", 0.6106, 0.7426, 0.3024], ["Ge", 0.7291, 0.7492, 0.2597], ["O", 0.4717, 0.9876, 0.5508], ["Ge", 0.9692, 0.6176, 0.8242], ["O", 0.5686, 0.2664, 0.6879], ["Ge", 0.64, 0.3681, 0.493], ["O", 0.0563, 0.9688, 0.8962], ["O", 0.6199, 0.8778, 0.4803], ["O", 0.3937, 0.763, 0.4239], ["O", 0.7302, 0.0019, 0.629], ["O", 0.9554, 0.9115, 0.8053], ["Ge", 0.6702, 0.8411, 0.353], ["O", 0.6754, 0.218, 0.5992], ["Ge", 0.1497, 0.8598, 0.6986], ["O", 0.842, 0.2567, 0.666], ["O", 0.8778, 0.6134, 0.7728], ["O", 0.1287, 0.9792, 0.3935], ["Ge", 0.7864, 0.2405, 0.3069], ["O", 0.8614, 0.912, 0.251], ["Ge", 0.3976, 0.1335, 0.6669], ["O", 0.8198, 0.5212, 0.4675], ["O", 0.5023, 0.2196, 0.5158], ["O", 0.9027, 0.4447, 0.8373], ["Ge", 0.1156, 0.1028, 0.6918], ["Ge", 0.5221, 0.1514, 0.5672], ["O", 0.9594, 0.5345, 0.5879], ["O", 0.6666, 0.9143, 0.8058], ["O", 0.6886, 0.4565, 0.3683], ["O", 0.2057, 0.1589, 0.827], ["Ge", 0.6204, 0.445, 0.6753], ["Zr", 0.699, 0.5882, 0.4203], ["O", 0.3745, 0.7371, 0.5303], ["O", 0.231, 0.9924, 0.297], ["O", 0.0216, 0.1617, 0.6615], ["O", 0.1866, 0.4709, 0.5375], ["O", 0.4525, 0.0485, 0.4119], ["O", 0.0182, 0.8344, 0.4771], ["O", 0.2794, 0.9554, 0.8502], ["Ge", 0.4482, 0.7629, 0.7567], ["Ge", 0.6223, 0.76, 0.8388], ["O", 0.4373, 0.5793, 0.4789], ["O", 0.2286, 0.2969, 0.5974], ["Ge", 0.7799, 0.0838, 0.804], ["O", 0.0851, 0.2114, 0.5098], ["Ge", 0.359, 0.5797, 0.5324], ["O", 0.8419, 0.9442, 0.3504], ["O", 0.4798, 0.6694, 0.7965], ["O", 0.4965, 0.4036, 0.6336], ["O", 0.8805, 0.7228, 0.5678], ["O", 0.0539, 0.9336, 0.6796], ["O", 0.5546, 0.4007, 0.4471], ["O", 0.6856, 0.4407, 0.5504], ["Ge", 0.042, 0.8176, 0.4166], ["O", 0.884, 0.7047, 0.3889], ["O", 0.7, 0.1704, 0.8251], ["Ge", 0.4472, 0.909, 0.3884], ["O", 0.3339, 0.4705, 0.6807], ["Ge", 0.5834, 0.9215, 0.6637], ["Zr", 0.5455, 0.2443, 0.39], ["Ge", 0.7025, 0.5508, 0.7815], ["O", 0.952, 0.2669, 0.3303], ["Ge", 0.8765, 0.7906, 0.5126], ["O", 0.2054, 0.7863, 0.5896], ["O", 0.9343, 0.7004, 0.8694], ["Ge", 0.2216, 0.06, 0.8731], ["Ge", 0.1768, 0.6948, 0.3571], ["O", 0.0752, 0.3916, 0.7243], ["O", 0.6377, 0.3951, 0.8129], ["Zr", 0.9295, 0.0701, 0.2946], ["Ge", 0.7909, 0.1558, 0.5958], ["O", 0.7573, 0.1037, 0.5361], ["O", 0.3993, 0.142, 0.6063], ["O", 0.9627, 0.3648, 0.4806], ["Ge", 0.9143, 0.843, 0.8642], ["O", 0.5681, 0.0534, 0.6916], ["O", 0.7718, 0.5326, 0.6455], ["O", 0.3747, 0.2121, 0.3621], ["O", 0.8119, 0.1317, 0.7413], ["Ge", 0.2162, 0.5205, 0.6945], ["O", 0.6998, 0.6666, 0.8186], ["Ge", 0.8184, 0.5556, 0.5849], ["Ge", 0.0992, 0.6411, 0.6219], ["O", 0.6295, 0.6688, 0.2104], ["Ge", 0.0087, 0.2444, 0.4623], ["Ge", 0.0435, 0.0872, 0.8046], ["O", 0.4429, 0.5674, 0.5821], ["Ge", 0.7792, 0.9959, 0.4992], ["O", 0.6061, 0.9442, 0.3682], ["Ge", 0.8642, 0.4053, 0.4453], ["O", 0.7906, 0.6476, 0.2804], ["O", 0.1091, 0.3192, 0.4126], ["O", 0.7697, 0.3414, 0.7455], ["O", 0.2874, 0.664, 0.7288], ["O", 0.142, 0.6811, 0.8174], ["O", 0.0583, 0.206, 0.2335], ["Ge", 0.373, 0.8343, 0.5769], ["O", 0.4432, 0.8156, 0.6295], ["Ge", 0.5153, 0.7344, 0.449], ["O", 0.1342, 0.7318, 0.4133], ["O", 0.3309, 0.8364, 0.341], ["Ge", 0.7521, 0.336, 0.8082], ["O", 0.1725, 0.5435, 0.637], ["O", 0.1619, 0.8834, 0.7593], ["O", 0.9322, 0.4407, 0.388], ["O", 0.6548, 0.203, 0.346], ["Ge", 0.9587, 0.2303, 0.7038], ["Ge", 0.7026, 0.2134, 0.704], ["O", 0.5732, 0.821, 0.7113], ["O", 0.062, 0.1437, 0.7454], ["O", 0.7749, 0.1066, 0.2752], ["O", 0.1936, 0.5482, 0.3552], ["Ge", 0.2536, 0.8504, 0.8023], ["O", 0.1171, 0.1459, 0.3209], ["O", 0.0692, 0.6962, 0.6766], ["Ge", 0.3668, 0.4368, 0.6236], ["O", 0.6191, 0.5244, 0.7269], ["O", 0.964, 0.2744, 0.5907], ["O", 0.8302, 0.3992, 0.2855], ["O", 0.2929, 0.1919, 0.6906], ["O", 0.7301, 0.6909, 0.4807], ["Zr", 0.8518, 0.5572, 0.3221], ["O", 0.3178, 0.9604, 0.6791], ["O", 0.6086, 0.711, 0.4006], ["O", 0.7695, 0.8441, 0.881], ["Ge", 0.2148, 0.0828, 0.3439], ["O", 0.5059, 0.7038, 0.8864], ["O", 0.0518, 0.6708, 0.3182], ["H", 0.2767, 0.9432, 0.3057], ["H", 0.5548, 0.6857, 0.2082], ["H", 0.1528, 0.2331, 0.2365], ["H", 0.0336, 0.1851, 0.2002], ["H", 0.328, 0.3951, 0.8535], ["H", 0.3618, 0.265, 0.9041], ["H", 0.4138, 0.5091, 0.8887], ["H", 0.5565, 0.7365, 0.9156]]}, "definitions": "The barrier for holes is the channel's valence edge less the insulator's, and that for electrons is the insulator's conduction edge less the channel's. By our own rule, the glass's valence edge passes over one filled level for every 20 anions, which in oxides usually puts it 0.2 to 0.7 eV under the highest, and with nitrogen can put it further. Its conduction edge passes over up to as many empty levels that are spread over fewer than ten atoms.", "run_times": ["r²SCAN and HSE06 on the channel in our DFT code, 2 runs (3 to 12 atoms): 24 to 45 s each on 16 vCPUs (AMD EPYC, Intel Xeon).", "melt, quench and vibrations of the glass with PET-MAD, 6 runs (114 atoms): 2,086 to 2,244 s each on 4 vCPUs (AMD EPYC).", "r²SCAN relaxation of the glass in our DFT code, 6 runs (114 atoms): 181 to 609 s each on 16 vCPUs (AMD EPYC, Intel Xeon).", "levels of the glass in our DFT code, once with HSE06 and twice with dielectric-dependent PBE0, 6 runs (114 atoms): 412 to 1,887 s each on 16 vCPUs (AMD EPYC, Intel Xeon).", "melt and quench of the film with PET-MAD, 16 runs (144 atoms): 1,118 to 3,330 s each on 4 vCPUs (AMD EPYC, Intel Xeon).", "relaxation of the sheet on the film with PET-MAD and D3, 16 runs (180 atoms): 287 to 1,591 s each on 4 vCPUs (AMD EPYC, Intel Xeon).", "r²SCAN+rVV10 relaxation of the stack in our DFT code, 16 runs (180 atoms): 99 to 253 s each on 16 vCPUs (AMD EPYC, Intel Xeon)."]}